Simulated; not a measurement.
{"property": "formation energy and charge levels of a defect in a 2D semiconductor or insulator", "host": "monolayer HfS₂ (1T)", "formula": "HfS2", "defect": "W on a site of S", "symbol": "W_S", "series": ["Atoms on a site of S, in monolayer HfS₂, with what is put in changing", "Monolayers with W on the site of an anion, with the host changing"], "method": "Plane-wave PAW DFT in our DFT code, on a free-standing monolayer that repeats only in its plane, with no symmetry and no vibrations. r²SCAN+rVV10 made 97 rough relaxations in a cell of 36 sites at one k-point, from different sites, remade bonds, random moves and net spins, and from the lowest neutral shapes among 120 relaxations in a learned potential. The search had no starts from the learned potential PET-MAD. In 3,051 other cases its starts gave a neutral form over 0.1 eV (4% of a typical gap) below the other first starts' in 1.0%, and such a form of another defect in 2.4%. That test covered only neutral states. r²SCAN+rVV10 relaxed the lowest few at each charge in the main cell of 108 sites at Γ, and HSE06, which has no dispersion here, relaxed the lowest few of those, and each charge's shape at the next. r²SCAN+rVV10 also tried HSE06's lowest. rev-vdW-DF2 relaxed only r²SCAN+rVV10's lowest, or failing that HSE06's. Each of these three functionals has its own lattice, which is held. Forces were brought under 0.025 eV/Å. The charges from −2 to +2 were tried. The screened hybrid is a single point on HSE06's structure. It is r²SCAN with a share of exact exchange that follows the sheet's calculated screening, from 10% at short range to 100% at long range. Spin–orbit coupling is only in the values that name it, which are single points with any moment along the normal. Each listed charge's lowest state in the main cell was tested by our DFT code's search for lower electronic states. A charged cell is corrected to a lone defect by our own form of the dielectric-slab correction (after Komsa and others, Phys. Rev. X 4, 031044), with r²SCAN+rVV10's static polarisabilities and the far atoms' potentials.", "lab_check_and_known_error": "This kind missed its lab check for levels, sites and ionisation energies, and passed it for the type of doping. The levels were measured by tunnelling in Mo and W dichalcogenides on substrates, while these sheets are free, and are themselves uncertain by 0.1 to 0.35 eV. With spin–orbit shifts added, HSE06's one-electron levels missed 21 measured depths by 0.30 eV on average (14% of the gap, against a mark of 10%), mostly by being shallower, and ordered 87% of clearly different pairs rightly. Its charge transition levels missed 12 by 0.29 eV (15%), the screened hybrid's by 0.27 (14%), and both ordered only 55% rightly. HSE06 had the measured type of doping in 24 of 26 cases, and the site, shape or spin in 10 of 14, some of them measured on thicker crystals, and two hosts' ionisation energies missed by 3% on average. Before doubtful measurements were set aside those were 25 of 29, 10 of 15 and, for three hosts, 6%. No formation energy was checked against a measurement. In r²SCAN+rVV10, and mostly in Mo and W dichalcogenides, a cell about twice as large moved formation energies and levels by 0.02 eV on average (under 1% of the mean energy or gap), though a shallow carrier's can move by 0.2. In that functional VASP repeated 49 formation energies to 0.02 eV on average (0.7% of their mean size), and 99 levels to under 0.01 eV (0.3% of the gap). In 59 cases from across this kind, a search with three times the starts found an HSE06 state that was over 0.1 eV lower (4% of a typical gap) at 10 of 195 charges, by up to 0.85 eV, though at none in a Mo or W dichalcogenide.", "definitions": "A defect counts as named while its guests stay near their sites and no other atom leaves its own by most of a bond. Other defects of the same atoms, such as swaps, weren't searched in full. Charge transition levels are thermodynamic, between the lowest shapes and spins found at each charge, and include the weakly screened energy of charging a sheet in vacuum. Of the band gaps, only the screened hybrid's and G₀W₀'s have that energy too, so a level just beyond another method's edge (a negative depth) can be inside a free sheet's gap. The screened hybrid's depths can be a few tenths of an eV too large, as its gap is mostly wider than G₀W₀'s and lacks spin–orbit coupling. A substrate or a dielectric would narrow the gap, and make donors and acceptors shallower. A carrier spreads over the cell if its mean weight on the outer half of the atoms is over 60% of that on all. A charge that is only such a carrier isn't counted, and a method that doesn't hold a charge has no value for its levels. A defect that is positive at mid-gap acts as a donor, and one that is negative as an acceptor, while a neutral one may still be a deep trap. There two charges are given where a level lies within 0.1 eV, and a neutral defect's spread carrier counts as given up. The screening length is 2π times the in-plane polarisability. One-electron levels are Kohn–Sham eigenvalues above that method's valence band, aligned by the far atoms with no charge correction. They're among the ten bands on either side of the last filled one, less those that spread over the cell. Without spin or spin–orbit coupling each holds two electrons. HSE06's solid reservoirs have r²SCAN+rVV10's cells, which are scaled to its own minimum unless they hold layers, chains or molecules. In a limit that is rich in one of the host's elements, the monolayer sets the other's, and no further compound is considered. A method in which the monolayer is unstable against its elements has no such limits. Heights count from the bent sheet, and nearest atoms are in Å from the defect's middle, with z along the normal. Moments are Hirshfeld's. A small v is a vacancy.", "notes": ["W_S(-1) ended with another shape in rev-vdW-DF2 than it started with.", "W_S(-2) has another spin within 0.05 eV in HSE06, so its spin is undecided.", "The charge +3 wasn't tried, and may be stable too.", "In the screened hybrid the charge -2 is stable over less than 0.15 eV, which is within the method's error."], "host_values": {"lattice_constants_Å": {"HSE06": [3.649], "r²SCAN+rVV10": [3.633], "rev-vdW-DF2": [3.629]}, "bonds_in_HSE06_Å": {"Hf–S": [2.55]}, "band_gap_eV": {"HSE06": 2.18, "screened hybrid": 3.05, "r²SCAN+rVV10": 1.63, "rev-vdW-DF2": 1.22, "r²SCAN+rVV10 with spin–orbit coupling": 1.56, "G₀W₀ from r²SCAN, on HSE06's structure": 3.04}, "valence_band_from_the_vacuum_eV": {"HSE06": -7.06, "screened hybrid": -7.5, "r²SCAN+rVV10": -6.71, "rev-vdW-DF2": -6.52, "r²SCAN+rVV10 with spin–orbit coupling": -6.64}, "static_screening_length_in_r²SCAN+rVV10_Å": 101.8, "carriers_trapped_by_the_perfect_sheet": {"about": "In the same cells and methods, the sheet with no defect was searched for a pair of holes or of electrons that traps itself, from joined atoms and broken bonds, and in HSE06 for a single carrier, from a few distortions. A positive depth means that they are lower trapped than in the band, and a negative one that the state is metastable. No barrier to trapping was calculated, and none of this was checked against a measurement.", "states": [{"carriers": "two holes", "structure_in_HSE06": "Of the host's atoms, these have drawn together: S–S from 3.65 to 2.09 Å. Of the host's atoms, these have drawn apart: Hf–S from 2.55 to 3.66 Å (×2). The sheet bends by 0.2 Å across the cell.", "transition": "(+2/0)", "above_the_valence_band_eV": {"HSE06": -0.27, "screened hybrid": 0.06, "r²SCAN+rVV10": -0.7}}]}, "formation_energy_eV_per_formula_unit": {"HSE06": -5.32, "r²SCAN+rVV10": -5.21, "rev-vdW-DF2": -4.72}}, "formation_energy_when_neutral_eV": {"caution": "Some of these results are doubtful; see the notes after them.", "from bcc W and α-S": {"HSE06": 7.63, "r²SCAN+rVV10": 7.82, "rev-vdW-DF2": 7.07}, "on the two limits": "They are lower bounds, since a guest's own compounds with the host's elements may form first, which can raise them by several eV.", "Hf-rich, with W from bcc W": {"HSE06": 4.97, "r²SCAN+rVV10": 5.22, "rev-vdW-DF2": 4.71}, "S-rich, with W from bcc W": {"HSE06": 7.63, "r²SCAN+rVV10": 7.82, "rev-vdW-DF2": 7.07}, "notes_on_the_results": {"caution": ["The defect overlaps its images, so this value depends on the cell's size. In r²SCAN+rVV10 it moves by +0.12 eV from Γ to the zone's boundary."]}}, "charge_with_the_Fermi_level_at_mid_gap": {"HSE06": "+1", "screened hybrid": "+1", "r²SCAN+rVV10": "+1", "rev-vdW-DF2": "+1"}, "charges_stable_within_the_gap": {"HSE06": [2, 1, 0], "screened hybrid": [2, 1, 0, -1, -2]}, "charge_transition_levels": [{"transition": "(+2/+1)", "caution": "Some of these results are doubtful; see the notes after them.", "from_the_vacuum_eV": {"HSE06": -6.37, "screened hybrid": -6.37, "r²SCAN+rVV10": -6.39, "rev-vdW-DF2": -6.52, "r²SCAN+rVV10 with spin–orbit coupling": -6.39}, "above_the_valence_band_eV": {"HSE06": 0.69, "screened hybrid": 1.13, "r²SCAN+rVV10": 0.32, "rev-vdW-DF2": 0.0, "r²SCAN+rVV10 with spin–orbit coupling": 0.25}, "below_the_conduction_band_eV": {"HSE06": 1.49, "screened hybrid": 1.93, "r²SCAN+rVV10": 1.3, "rev-vdW-DF2": 1.22, "r²SCAN+rVV10 with spin–orbit coupling": 1.31}, "notes_on_the_results": {"caution": ["At the charge +2 the same atoms were 0.3 eV lower as another defect, in HSE06, which isn't counted."]}}, {"transition": "(+1/0)", "from_the_vacuum_eV": {"HSE06": -5.4, "screened hybrid": -5.4, "r²SCAN+rVV10": -5.47, "rev-vdW-DF2": -5.7, "r²SCAN+rVV10 with spin–orbit coupling": -5.46}, "above_the_valence_band_eV": {"HSE06": 1.66, "screened hybrid": 2.09, "r²SCAN+rVV10": 1.24, "rev-vdW-DF2": 0.81, "r²SCAN+rVV10 with spin–orbit coupling": 1.18}, "below_the_conduction_band_eV": {"HSE06": 0.52, "screened hybrid": 0.96, "r²SCAN+rVV10": 0.38, "rev-vdW-DF2": 0.41, "r²SCAN+rVV10 with spin–orbit coupling": 0.39}}, {"transition": "(0/-1)", "from_the_vacuum_eV": {"HSE06": -4.8, "screened hybrid": -4.91, "r²SCAN+rVV10": -5.0, "rev-vdW-DF2": -5.13, "r²SCAN+rVV10 with spin–orbit coupling": -4.99}, "above_the_valence_band_eV": {"HSE06": 2.25, "screened hybrid": 2.59, "r²SCAN+rVV10": 1.71, "rev-vdW-DF2": 1.39, "r²SCAN+rVV10 with spin–orbit coupling": 1.65}, "below_the_conduction_band_eV": {"HSE06": -0.07, "screened hybrid": 0.47, "r²SCAN+rVV10": -0.08, "rev-vdW-DF2": -0.17, "r²SCAN+rVV10 with spin–orbit coupling": -0.08}}, {"transition": "(-1/-2)", "from_the_vacuum_eV": {"HSE06": -4.42, "screened hybrid": -4.48, "r²SCAN+rVV10": -4.49, "rev-vdW-DF2": -4.6, "r²SCAN+rVV10 with spin–orbit coupling": -4.47}, "above_the_valence_band_eV": {"HSE06": 2.64, "screened hybrid": 3.01, "r²SCAN+rVV10": 2.22, "rev-vdW-DF2": 1.92, "r²SCAN+rVV10 with spin–orbit coupling": 2.17}, "below_the_conduction_band_eV": {"HSE06": -0.46, "screened hybrid": 0.04, "r²SCAN+rVV10": -0.6, "rev-vdW-DF2": -0.69, "r²SCAN+rVV10 with spin–orbit coupling": -0.61}}], "agreement_of_the_methods": "HSE06, r²SCAN+rVV10 and rev-vdW-DF2 agree on the sign of the formation energy from the elements, and span 0.75 eV, or 10% of the largest. HSE06, screened hybrid, r²SCAN+rVV10 and rev-vdW-DF2 agree on its charge at mid-gap. From the vacuum, the 4 functionals' (+2/+1) levels span 0.15 eV, or 7% of HSE06's gap. From the vacuum, the 4 functionals' (+1/0) levels span 0.30 eV, or 14% of HSE06's gap. From the vacuum, the 4 functionals' (0/-1) levels span 0.33 eV, or 15% of HSE06's gap. From the vacuum, the 4 functionals' (-1/-2) levels span 0.18 eV, or 8% of HSE06's gap.", "states": [{"charge": 2, "method": "HSE06", "net_spin_μB": 2, "structure": "One W lies 0.25 Å beyond the sheet's outer plane of atoms, in a hollow, with 3 S at 2.32, 2.47 and 2.50 Å and 3 Hf at 2.65, 3.27 and 3.34 Å. A site of S is empty, and around it Hf–Hf is 3.61 and 3.75 (×2) Å, against 3.65 Å in the perfect sheet. Of the host's atoms, these have drawn apart: Hf–S from 2.55 to 3.55 Å and Hf–S from 2.55 to 3.64 Å. The sheet bends by 0.5 Å across the cell.", "largest_moments_μB": ["W 1.58", "S 0.10", "S 0.10", "S 0.08", "Hf 0.05"], "Bader_charges_e": ["W +0.46"], "one_electron_levels_in_the_gap_eV": {"HSE06": ["0.36: up, filled, 41% on W, 37% on S, 22% on Hf", "0.53: up, filled, 49% on W, 39% on S, 12% on Hf", "0.60: up, filled, 49% on W, 39% on S, 12% on Hf", "2.16: up, empty, 44% on Hf, 34% on S, 22% on W", "0.07: down, filled, 39% on W, 32% on S, 30% on Hf", "0.77: down, filled, 34% on Hf, 34% on W, 32% on S"], "r²SCAN+rVV10 with spin–orbit coupling": ["0.23: filled", "0.43: filled", "0.51: filled", "0.62: filled", "1.47: empty", "1.52: empty"]}, "charge_correction_eV": 1.99, "nearest_atoms": ["W -0.49 0.63 1.28", "S -1.48 2.72 1.38", "S 1.62 1.89 1.39", "S -2.70 -0.49 0.88", "Hf -1.30 0.32 -1.22", "Hf 2.24 0.39 -0.51", "Hf 0.47 -2.92 -0.56", "Hf 0.36 3.50 -0.19", "S 3.94 -0.62 1.11", "S -1.23 -3.64 1.13", "S 2.20 -3.67 1.12", "S 0.60 1.67 -2.05", "S 2.30 -1.73 -1.81"], "next_states_found": [{"higher_by_eV": {"HSE06": 0.02}, "net_spin_μB": 2, "structure": "One W lies 0.35 Å outwards and 1.33 Å sideways from a site of S, with 3 S at 2.35, 2.46 and 2.59 Å and 4 Hf at 2.65, 3.15, 3.64 and 3.81 Å. Of the host's atoms, these have drawn apart: Hf–S from 2.55 to 3.64 Å. The sheet bends by 0.5 Å across the cell."}, {"higher_by_eV": {"HSE06": 0.24}, "net_spin_μB": 4, "structure": "One W lies 0.34 Å outwards and 1.27 Å sideways from a site of S, with 3 S at 2.42, 2.48 and 2.59 Å and 4 Hf at 2.75, 3.16, 3.67 and 3.70 Å. Of the host's atoms, these have drawn apart: Hf–S from 2.55 to 3.64 Å. The sheet bends by 0.5 Å across the cell."}]}, {"charge": 1, "method": "HSE06", "net_spin_μB": 1, "structure": "One Hf lies 1.30 Å along the normal and 0.39 Å sideways from a site of Hf, with 4 S at 2.44 and 2.48 (×3) Å, 1 W at 2.66 Å and 5 Hf at 3.55, 3.66, 3.68 and 4.11 (×2) Å. From it, that site's other neighbours are 1 S at 3.93 Å. One W lies 0.85 Å along the normal and 1.22 Å sideways from a site of Hf, with 4 S at 2.43, 2.47 and 2.62 (×2) Å and 4 Hf at 2.66, 2.87, 2.99 and 3.73 Å. A site of S is empty, and around it Hf–Hf is 3.57 Å, against 3.65 Å in the perfect sheet. Those two sites are 2.54 Å apart. The sheet bends by 0.4 Å across the cell.", "largest_moments_μB": ["W 0.74", "S 0.08", "Hf 0.06"], "Bader_charges_e": ["Hf +1.95", "W +0.33"], "one_electron_levels_in_the_gap_eV": {"HSE06": ["0.08: up, filled, 46% on W, 27% on Hf, 27% on S", "0.65: up, filled, 39% on S, 32% on W, 28% on Hf", "0.73: up, filled, 53% on W, 29% on S, 18% on Hf", "0.80: up, filled, 35% on S, 35% on W, 30% on Hf", "0.26: down, filled, 45% on W, 30% on Hf, 25% on S", "0.90: down, filled, 35% on Hf, 35% on S, 30% on W", "1.02: down, filled, 34% on S, 33% on Hf, 33% on W"], "r²SCAN+rVV10 with spin–orbit coupling": ["0.13: filled", "0.45: filled", "0.54: filled", "0.66: filled", "0.74: filled", "0.83: filled"]}, "charge_correction_eV": 0.55, "nearest_atoms": ["Hf -0.42 0.83 -1.59", "W -0.28 -0.71 0.57", "S -0.41 1.89 0.64", "S -2.57 -0.60 1.36", "S 1.71 1.82 -2.23", "S -0.64 -1.64 -1.69", "S -2.74 1.62 -1.95", "S -0.36 -3.26 1.15", "Hf 3.08 0.47 -0.51", "Hf 1.44 -2.69 -0.59", "Hf -2.48 -2.62 -0.11", "S 2.99 2.41 1.12", "S 4.75 -0.58 1.10", "S 3.06 -3.61 1.09", "Hf 1.37 3.63 -0.35", "Hf -2.47 3.56 -0.28", "Hf -4.25 0.43 -0.19", "S -0.58 4.63 -1.62"], "next_states_found": [{"higher_by_eV": {"HSE06": 0.43}, "net_spin_μB": 3, "structure": "One W lies 0.19 Å outwards and 1.16 Å sideways from a site of S, with 3 S at 2.48 (×2) and 2.61 Å and 4 Hf at 2.64, 3.02, 3.27 and 3.64 Å. Of the host's atoms, these have drawn apart: Hf–S from 2.55 to 3.69 Å. The sheet bends by 0.4 Å across the cell."}]}, {"charge": 0, "method": "HSE06", "net_spin_μB": 0, "structure": "One Hf lies 1.41 Å along the normal and 0.32 Å sideways from a site of Hf, with 4 S at 2.45 and 2.49 (×3) Å, 1 W at 2.62 Å and 6 Hf at 3.57, 3.61, 3.70, 4.06, 4.09 and 4.15 Å. From it, that site's other neighbours are 1 S at 4.00 Å. One W lies 0.73 Å along the normal and 1.23 Å sideways from a site of Hf, with 4 S at 2.48, 2.50, 2.58 and 2.62 Å and 4 Hf at 2.62, 2.81, 2.93 and 3.34 Å. A site of S is empty, and around it Hf–Hf is 3.37 Å, against 3.65 Å in the perfect sheet. Those two sites are 2.54 Å apart. The sheet bends by 0.3 Å across the cell.", "Bader_charges_e": ["Hf +1.89", "W +0.16"], "one_electron_levels_in_the_gap_eV": {"HSE06": ["0.28: filled, 45% on W, 31% on Hf, 24% on S", "0.76: filled, 42% on Hf, 32% on S, 25% on W", "0.87: filled, 39% on W, 33% on S, 28% on Hf", "1.24: filled, 41% on W, 30% on Hf, 29% on S"], "r²SCAN+rVV10 with spin–orbit coupling": ["0.15 (×2): filled", "0.59 (×2): filled", "0.69 (×2): filled", "1.02 (×2): filled"]}, "nearest_atoms": ["Hf -0.46 0.79 -1.71", "W -0.24 -0.70 0.43", "S -0.41 1.87 0.54", "S 1.72 1.79 -2.22", "S -2.52 -0.62 1.42", "S -2.79 1.64 -1.96", "S -0.59 -1.70 -1.84", "Hf 2.81 0.40 -0.34", "S -0.35 -3.24 1.08", "Hf 1.46 -2.67 -0.65", "Hf -2.43 -2.54 -0.21", "S 4.71 -0.59 1.16", "S 2.95 2.47 1.15", "S 3.05 -3.64 1.09", "Hf 1.35 3.63 -0.40", "Hf -4.18 0.44 -0.11", "Hf -2.46 3.57 -0.31", "S -0.59 4.66 -1.67"], "next_states_found": [{"higher_by_eV": {"HSE06": 0.19}, "net_spin_μB": 2, "structure": "One W lies 0.25 Å inwards and 1.33 Å sideways from a site of S, with 3 S at 2.47 (×2) and 2.49 Å and 4 Hf at 2.70 (×2), 3.03 and 3.32 Å. The sheet bends by 0.2 Å across the cell."}, {"higher_by_eV": {"HSE06": 0.26}, "net_spin_μB": 2, "structure": "One W lies 0.15 Å outwards and 1.05 Å sideways from a site of S, with 3 S at 2.49 (×2) and 2.67 Å and 4 Hf at 2.57, 2.90, 3.02 and 3.67 Å. Of the host's atoms, these have drawn apart: Hf–S from 2.55 to 3.63 Å. The sheet bends by 0.4 Å across the cell."}]}, {"charge": -1, "method": "HSE06", "net_spin_μB": 1, "structure": "One W lies 0.27 Å outwards and 1.27 Å sideways from a site of S, with 2 S at 2.44 Å and 4 Hf at 2.67 (×2), 3.27 and 3.52 Å. The sheet bends by 0.4 Å across the cell.", "largest_moments_μB": ["W 0.53", "Hf 0.14"], "Bader_charges_e": ["W -0.19"], "one_electron_levels_in_the_gap_eV": {"HSE06": ["0.39: up, filled, 49% on W, 27% on Hf, 24% on S", "0.58: up, filled, 41% on W, 31% on S, 27% on Hf", "0.76: up, filled, 49% on W, 32% on S, 18% on Hf", "1.62: up, filled, 40% on Hf, 33% on S, 27% on W", "0.13: down, filled, 44% on S, 28% on W, 27% on Hf", "0.48: down, filled, 50% on W, 28% on Hf, 22% on S", "0.72: down, filled, 39% on W, 31% on S, 30% on Hf", "1.16: down, filled, 36% on S, 35% on W, 29% on Hf"], "r²SCAN+rVV10 with spin–orbit coupling": ["0.29: filled", "0.34: filled", "0.46 (×2): filled", "0.66: filled", "0.97: filled", "1.27: filled"]}, "charge_correction_eV": 0.41, "nearest_atoms": ["W 0.00 0.63 1.38", "S -1.75 2.31 1.15", "S 1.75 2.31 1.15", "Hf 0.00 -2.59 -0.05", "Hf -1.69 0.45 -0.67", "Hf 1.70 0.45 -0.67", "Hf 0.00 3.44 -0.30", "S 3.46 -0.53 1.10", "S -3.46 -0.53 1.10", "S 1.82 -3.65 1.38", "S -1.82 -3.65 1.38", "S 0.00 1.68 -2.16", "S 1.80 -1.84 -1.70", "S -1.80 -1.84 -1.70"], "next_states_found": [{"higher_by_eV": {"HSE06": 0.11}, "net_spin_μB": 1, "structure": "One W lies 0.30 Å inwards and 1.26 Å sideways from a site of S, with 3 S at 2.51 Å and 4 Hf at 2.65 (×2), 3.01 and 3.08 Å. The sheet bends by 0.3 Å across the cell."}, {"higher_by_eV": {"HSE06": 0.25}, "net_spin_μB": 3, "structure": "One W lies 0.20 Å outwards and 0.99 Å sideways from a site of S, with 2 S at 2.57 Å and 4 Hf at 2.67 (×2), 3.03 and 3.59 Å. The sheet bends by 0.4 Å across the cell."}]}, {"charge": -2, "method": "HSE06", "net_spin_μB": 2, "structure": "One W lies 0.18 Å outwards and 1.12 Å sideways from a site of S, with 2 S at 2.51 Å and 4 Hf at 2.63 (×2), 3.11 and 3.33 Å. The sheet bends by 0.4 Å across the cell.", "largest_moments_μB": ["W 0.96", "Hf 0.41", "Hf 0.10", "Hf 0.10"], "Bader_charges_e": ["W -0.38"], "one_electron_levels_in_the_gap_eV": {"HSE06": ["0.46: up, filled, 51% on W, 29% on Hf, 19% on S", "0.49: up, filled, 47% on W, 27% on S, 26% on Hf", "0.82: up, filled, 46% on W, 30% on S, 23% on Hf", "1.37: up, filled, 38% on Hf, 33% on S, 29% on W", "1.61: up, filled, 39% on Hf, 32% on W, 29% on S", "0.23: down, filled, 40% on S, 32% on Hf, 28% on W", "0.75: down, filled, 51% on W, 32% on Hf, 16% on S", "0.86: down, filled, 41% on W, 32% on Hf, 27% on S", "1.35: down, filled, 35% on Hf, 34% on S, 31% on W"], "r²SCAN+rVV10 with spin–orbit coupling": ["0.06: filled", "0.35: filled", "0.39: filled", "0.56 (×2): filled", "0.73: filled", "1.07 (×2): filled", "1.36: filled"]}, "charge_correction_eV": 1.79, "nearest_atoms": ["W 0.00 0.00 1.30", "Hf 0.00 -2.86 0.07", "S -1.76 1.78 1.14", "S 1.76 1.78 1.14", "Hf -1.71 -0.05 -0.70", "Hf 1.71 -0.05 -0.70", "Hf 0.00 2.92 -0.30", "S 1.84 -4.12 1.39", "S -1.84 -4.12 1.39", "S -3.54 -1.02 1.09", "S 3.54 -1.02 1.09", "S 0.00 1.19 -2.18", "S 1.79 -2.35 -1.70", "S -1.79 -2.35 -1.70"], "next_states_found": [{"higher_by_eV": {"HSE06": 0.03}, "net_spin_μB": 0, "structure": "One W lies 0.18 Å outwards and 1.15 Å sideways from a site of S, with 2 S at 2.50 Å and 4 Hf at 2.63 (×2), 3.14 and 3.28 Å. The sheet bends by 0.4 Å across the cell."}, {"higher_by_eV": {"HSE06": 0.06}, "net_spin_μB": 0, "structure": "One W lies 0.35 Å inwards and 1.24 Å sideways from a site of S, with 3 S at 2.53 Å and 4 Hf at 2.61 (×2), 2.90 and 2.99 Å. The sheet bends by 0.3 Å across the cell."}]}], "lowest_neutral_shapes_of_the_search": [{"method": "r²SCAN+rVV10, roughly, in the small cell", "above_the_lowest_eV": 0.0, "net_spin_μB": 2, "structure": "One W lies 0.22 Å inwards and 1.35 Å sideways from a site of S, with 3 S at 2.46 (×2) and 2.50 Å and 4 Hf at 2.69 (×2), 3.05 and 3.39 Å."}, {"method": "r²SCAN+rVV10, roughly, in the small cell", "above_the_lowest_eV": 0.03, "net_spin_μB": 0, "structure": "One Hf lies 1.33 Å along the normal and 0.32 Å sideways from a site of Hf, with 4 S at 2.43, 2.46, 2.48 and 2.51 Å, 1 W at 2.63 Å and 6 Hf at 3.58, 3.61, 3.70, 3.99, 4.05 and 4.15 Å. From it, that site's other neighbours are 1 S at 3.99 Å. One W lies 0.80 Å along the normal and 1.25 Å sideways from a site of Hf, with 4 S at 2.47, 2.51 and 2.64 (×2) Å and 4 Hf at 2.63, 2.79, 2.91 and 3.43 Å. A site of S is empty, and around it Hf–Hf is 3.39 Å, against 3.63 Å in the perfect sheet. Those two sites are 2.55 Å apart."}, {"method": "r²SCAN+rVV10, roughly, in the small cell", "above_the_lowest_eV": 0.15, "net_spin_μB": 2, "structure": "One W lies 0.19 Å outwards and 1.04 Å sideways from a site of S, with 3 S at 2.49, 2.52 and 2.71 Å and 4 Hf at 2.58, 2.89, 3.02 and 3.68 Å. Of the host's atoms, these have drawn apart: Hf–S from 2.54 to 3.62 Å. The sheet bends by 0.2 Å across the cell."}, {"method": "r²SCAN+rVV10, roughly, in the small cell", "above_the_lowest_eV": 0.19, "net_spin_μB": 2, "structure": "One W lies 0.29 Å outwards and 1.12 Å sideways from a site of S, with 2 S at 2.49 Å and 4 Hf at 2.67, 2.71, 3.43 and 3.57 Å. The sheet bends by 0.2 Å across the cell."}], "run_times": ["r²SCAN+rVV10 single point in our DFT code (36 atoms): 14 s on 4 vCPUs (AMD EPYC).", "r²SCAN+rVV10 rough relaxations of the search, up to eight in turn, in our DFT code, 21 runs (36 atoms): 83 to 1,158 s each on 4 vCPUs (AMD EPYC 9755).", "relaxations with a learned potential, and not DFT (36 atoms): 3 s on one shared H100.", "r²SCAN+rVV10 single point in our DFT code, 7 runs (108 atoms): 43 to 196 s each on 16 vCPUs (AMD EPYC, AMD EPYC 9755, Intel Xeon 6975P-C).", "r²SCAN+rVV10 relaxation in our DFT code, 24 runs (108 atoms): 133 to 903 s each on 16 vCPUs (AMD EPYC 9755, Intel Xeon 6975P-C).", "HSE06 single point in our DFT code (108 atoms): 17 s on one H200.", "HSE06 relaxation in our DFT code, 25 runs (108 atoms): 15 to 49 s each on one H100.", "HSE06 search for a lower electronic state in our DFT code, 7 runs (108 atoms): 35 to 54 s each on one H100.", "r²SCAN+rVV10 search for a lower electronic state in our DFT code, 7 runs (108 atoms): 453 to 3,094 s each on 16 vCPUs (AMD EPYC 9755, Intel Xeon 6975P-C).", "screened hybrid single point in our DFT code (108 atoms): 38 s on one H200.", "screened hybrid single point with a search for a lower electronic state in our DFT code, 5 runs (108 atoms): 49 to 134 s each on one H100.", "rev-vdW-DF2 single point in our DFT code (108 atoms): 30 s on 16 vCPUs (AMD EPYC).", "rev-vdW-DF2 relaxation with a search for a lower electronic state in our DFT code, 5 runs (108 atoms): 142 to 581 s each on 16 vCPUs (AMD EPYC 9755, Intel Xeon 6975P-C).", "r²SCAN+rVV10 spin–orbit single point in our DFT code (108 atoms): 22 s on one H100.", "r²SCAN+rVV10 spin–orbit single point with a search for a lower electronic state in our DFT code, 5 runs (108 atoms): 24 to 64 s each on one H100."]}